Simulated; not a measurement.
{"defect": "a vacancy of Zn", "passivant": "2 H", "place": "2.3 Å into the ZnO from interface 1, ZnO(11-20) under amorphous Al₂O₃", "stack": "amorphous Al₂O₃ on ZnO(11-20)", "series": ["H at one Zn vacancy (at Zn55, a vacancy of Zn) in a stack of amorphous Al₂O₃ on ZnO(11-20), by the number of passivating atoms"], "model": "The clean cell has 253 atoms and is 11.2 × 10.4 Å in the plane. It repeats 13 Å of ZnO and 12 Å of amorphous Al₂O₃, with no vacuum. The periodic stack has 13 Å of ZnO(11-20), at its own lattice, and 12 Å of amorphous Al₂O₃, with two abrupt interfaces and no hydrogen. The glass was melted and quenched between the crystal's faces, with springs to keep the crystal whole, on the learned potential NEP89, and then annealed on the learned potential PET-MAD, while a restraint kept the layers from polarising along the normal. This one was chosen from 8 that r²SCAN relaxed, by their energies, gaps, built-in fields and odd coordinations. r²SCAN aged it by keeping whichever of 210 local disturbances lowered it without ordering the glass further, and relaxed its atoms and its period. One that lowered it by 0.3 eV, at rough settings, wasn't kept. It is one model of many possible local structures. The disorder of so small a cell leaves a built-in field of about 0.7 V/nm in the film, in HSE06, which shifts its levels with depth.", "method": "Plane-wave PAW DFT in our DFT code, with waves that fade out about a cutoff of 510 eV and end at 561, the one k-point (¼, ¼, ¼) and 0.01 eV of Gaussian smearing. The meta-GGA r²SCAN and the screened hybrid HSE06 each relaxed all the atoms, at a fixed lattice. The learned potential PET-MAD, which knows no charge, relaxed 78 starts of the bare defect and 56 with the passivant, and proposed their forms. Rough neutral single points, and then the relaxed states' orbitals, suggested which charges could be stable with the Fermi level between about 0.0 and 2.8 eV on HSE06's scale below. No charge past ±4 was tried, nor past ±2 in a cell that differs from the clean one only by an O atom or an added H. r²SCAN relaxed the likeliest forms, and any that were built by rule, with the charge +4, +3, +2, +1, 0, −1 or −2 when bare and +3, +2, +1 or 0 with the passivant. In each charge that the bare defect or the passivated one held, it also relaxed any new form among the lowest two that another learned potential found from those forms and 32 or more distortions. For the bare and the passivated defect that search had two rounds, whose starts and forms are counted together, repeats included. The second had more and other distortions, and handed up to twice as many forms to r²SCAN. HSE06 relaxed the lowest of them, and further starts. Each charge's lowest state was then solved again with a free spin and a search for lower electronic states. A charge counts only if it stays at the defect, and its periodic images are removed by this study's own solution of Komsa and Pasquarello's model for layered dielectrics. The single points are only of the charges that HSE06 holds. So small a cell can't show a shallow level. A layer's band edges are calculated apart, in the same functional on a k-mesh, and lined up by the potential at its inner atoms. They are the bulk material's, and lack a thin layer's confinement, though a monolayer's are those of the lone sheet. A crystal's have r²SCAN's shift from spin–orbit coupling, which nothing else has, and a glass's lie in the tails of its bands. No energy has vibrations or temperature.", "known_errors": "Against 10 measured activation energies of H₂'s reaction with dangling bonds and of the H's loss, with zero-point terms, HSE06 was 0.35 eV off on average (16% of their size). That missed our marks, but beat predicting no change between like cases. The others' mean misses were: HISS 0.36 eV (17%), r²SCAN 0.39 eV (18%). At the Si and Ge of a channel, its barriers counted from H₂ in the gas were on average 0.33 eV too low (21%), and its energies to free an H atom 0.48 eV too high (18%). Some of the measured barriers count from H₂ dissolved in the oxide, which could move that first error by 0.1 eV (6%) either way. Those are all in Si, SiGe, SiC or SiO₂, and no other material's, passivant's or step's energy was checked. r²SCAN's anharmonic X–H stretches were on average 2.6% from 12 measured ones, some of them on free surfaces. That failed our check, as it did no better between like cases than predicting no change. Against 10 measured levels of dangling bonds at Si and SiC under SiO₂, HSE06 was 0.58 eV off on average (28% of the gap). That failed our check, as it did no better between like cases than predicting no change. On Si its +1/0 levels were on average 0.31 eV too low (28%), and its 0/−1 levels 0.13 eV too high (12%). On SiC those of a C adatom over a second-layer C, which may not be the measured centre, were 2.01 eV too high (62%). Against 46 measured levels of main-group defects in bulk crystals, placed in the middle of such stacks' channels, HSE06 gave a value for 43, and was 0.13 eV off on average (7% of the gap). That missed our marks, but beat predicting no change between like cases. Against 24 measured levels of transition metals placed likewise, HSE06 was 0.18 eV off on average (13% of the gap). That passed our check. Against 9 measured levels in insulators, which are less surely assigned, HSE06 gave a value for 7, and was 0.54 eV off on average (8% of the insulator's calculated gap), mostly too low. That missed our marks, but beat predicting no change between like cases. Against 36 measured valence offsets at insulators, HSE06 was 0.73 eV off on average (36% of their size), mostly too low. That missed our marks, but beat predicting no change between like cases. HSE06's isotropic hyperfine couplings were a median of 22% from 9 measured ones. That missed our marks, but beat predicting no change between like cases. This stack's HSE06 barrier for holes from ZnO into amorphous Al₂O₃, as a mean over its interfaces, is 0.93 eV (85%) under the median of 2 laboratories' measurements. A 4×4 k-mesh moved r²SCAN's formation energies of seven defects by up to 0.03 eV (about 1%) in a stack on Si that is 12 Å wide, and a Si vacancy's by 0.18 eV (about 5%) in one of 11 Å. The search for forms had one round unless the method says two, and it can miss a lower one, above all in a glass. After one round, a harder search put some charge over 0.1 eV lower in r²SCAN in 18 of 70 random defects, by 0.55 eV on average (19% of those formation energies) and up to 1.3. After two, a third round did so in 8 of 50 others, by 0.47 eV on average (23% of those formation energies) and up to 1.0. A state with fewer than two unpaired electrons had our DFT code's light search for lower electronic states, and its standard one lowered none of 180 such states. In 139 defects, VASP's r²SCAN levels on the same structures differed by 0.02 eV on average (0.8% of the first layer's HSE06 gap). In 73 cases drawn at random, a wider search from another seed found a passivated form over 0.1 eV lower in r²SCAN for 21, by up to 3.44 eV (74% of its binding energy). In 69 cases, VASP's r²SCAN binding energy on the same structures differed by 0.03 eV on average (0.5%).", "notes": ["The lone interstitial: In HSE06's charge +1 it brings the new bond O79–H254.", "In HSE06 the valence band of amorphous Al₂O₃ reaches into the gap of ZnO, to 0.26 eV, so a level or a Fermi level under that lies in that band.", "Bare: In HSE06's charge +2 a neighbouring O has moved into the vacant site and left its own, which makes another defect. So a level between such a charge and another joins two different defects."], "conventions": "Edges, levels and orbitals count from each functional's own valence edge of ZnO, where that layer comes nearest to the bare defect, though a lone interstitial inside that layer counts from the edge at its own place. A built-in field makes that edge vary with depth, which moves any energy that changes the charge. A binding energy is what it takes to remove the passivant, and a reaction energy is negative where passivation gives energy off. An energy at an edge or at mid-gap has the Fermi level there in ZnO, and each defect in its lowest held charge. Atoms keep their numbers in the clean stack, added ones follow those, and z runs across the layers. Each near atom is at its periodic image nearest the defect, so a bond may cross the cell's edge. An IAO charge is an atom's charge in our DFT code's intrinsic atomic orbitals.", "band_edges_eV": {"HSE06": {"ZnO": {"valence": 0.0, "conduction": 2.52}, "amorphous Al₂O₃": {"valence": 0.26, "conduction": 5.7}}, "HISS": {"ZnO": {"valence": 0.0, "conduction": 3.44}, "amorphous Al₂O₃": {"valence": 0.17, "conduction": 6.68}}, "TASK": {"ZnO": {"valence": 0.0, "conduction": 2.21}, "amorphous Al₂O₃": {"valence": 0.05, "conduction": 6.17}}, "r²SCAN": {"ZnO": {"valence": 0.0, "conduction": 1.24}, "amorphous Al₂O₃": {"valence": 0.14, "conduction": 4.51}}, "G₀W₀ from HSE06, in the bulk crystal, on HSE06's scale, with no like correction to the defect's levels": {"known_error": "G₀W₀'s edges aren't shown to be better than the hybrids'. It has no vertex terms or vibrations, its gap of Si is 1.41 eV, or 26% over the 1.12 measured at room temperature, and a start from r²SCAN made seven crystals' gaps 6 to 15% narrower.", "ZnO": {"valence": -1.18, "conduction": 2.63}}}, "binding_energy_eV": {"against 2 free H atoms": {"with both in charge +2": {"HSE06": 9.95, "HISS": 10.26, "r²SCAN": 10.01}, "with both in charge +1": {"HSE06": 9.3, "HISS": 9.4, "r²SCAN": 9.55}, "with both in charge 0": {"HSE06": 10.56, "HISS": 10.85, "r²SCAN": 10.05}, "at the valence edge": {"HSE06": 9.95, "HISS": 10.26, "r²SCAN": 9.99}, "at mid-gap": {"HSE06": 10.11, "HISS": 10.46, "r²SCAN": 9.56}, "at the conduction edge": {"HSE06": 7.68, "HISS": 7.03, "r²SCAN": 8.32}}, "against 2 separate atoms of interstitial H, as found at one place 5.5 Å into the ZnO": {"at the valence edge, where HSE06 gives that the charge +1": {"HSE06": 2.09, "r²SCAN": 3.99}, "at mid-gap, where HSE06 gives that the charge +1": {"HSE06": 4.78, "r²SCAN": 4.8}, "at the conduction edge, where HSE06 gives that the charge +1": {"HSE06": 4.87, "r²SCAN": 4.8}}}, "reaction_energy_at_mid-gap_eV": {"exchanging atoms with H₂ molecules": {"HSE06": -5.58, "HISS": -5.93, "r²SCAN": -4.89}}, "effect on the gap of ZnO": {"bare, it has a deep level in the gap; with the passivant, it has a deep level in the gap": ["HSE06", "HISS"], "bare, it has a deep level in the gap; with the passivant, it is neutral across the gap": ["TASK", "r²SCAN"]}, "lowest_held_charges_as_the_Fermi_level_rises_through_that_gap": {"bare": {"HSE06": ["+2", "+1", "−1", "−2"], "HISS": ["+2", "+1", "−2"], "TASK": ["+1", "−1", "−2"], "r²SCAN": ["+1", "0", "−1", "−2"]}, "passivated": {"HSE06": ["+2", "0"], "HISS": ["+2", "0"], "TASK": ["0"], "r²SCAN": ["0"]}}, "charge_transition_levels_eV": {"bare": {"+2/+1": {"HSE06": 0.66, "HISS": 0.97, "TASK": -0.53, "r²SCAN": -0.38}, "+1/0, which are never the lowest together in HSE06": {"HSE06": 1.66, "HISS": 2.11, "TASK": 0.31, "r²SCAN": 0.06}, "+1/−1": {"HSE06": 1.24, "HISS": 1.74, "TASK": 0.15, "r²SCAN": 0.15}, "0/−1, which are never the lowest together in HSE06": {"HSE06": 0.82, "HISS": 1.36, "TASK": -0.02, "r²SCAN": 0.24}, "−1/−2": {"HSE06": 1.36, "HISS": 1.7, "TASK": 0.45, "r²SCAN": 0.51}}, "passivated": {"+2/+1, which are never the lowest together in HSE06": {"HSE06": 1.31, "HISS": 1.83, "TASK": -0.02, "r²SCAN": 0.08}, "+2/0": {"HSE06": 0.86, "HISS": 1.25, "TASK": -0.3, "r²SCAN": -0.18}, "+1/0, which are never the lowest together in HSE06": {"HSE06": 0.4, "HISS": 0.66, "TASK": -0.57, "r²SCAN": -0.44}}}, "agreement_of_the_functionals": {"spread_of_the_binding_energy_at_mid-gap": "0.90 eV, or 9% of HSE06's binding energy", "all_give_the_reaction_with_the_elements_one_sign": true}, "bare_at_mid-gap_in_HSE06": [{"charge": "−1", "net_spin_moment_mu_B": 1, "atoms": [{"atom": "O83", "bonds_angstrom": {"Zn47": 1.886, "Zn39": 1.886, "Zn42": 1.898}, "bond_angles_degrees": [112.6, 113.9, 114.4], "iao_charge": -1.46, "iao_charge_in_the_clean_stack": -1.44}, {"atom": "O109", "bonds_angstrom": {"Zn45": 1.869, "Zn50": 1.875, "Zn63": 1.877}, "bond_angles_degrees": [113.6, 118.7, 120.4], "iao_charge": -1.45, "iao_charge_in_the_clean_stack": -1.44}, {"atom": "O250", "bonds_angstrom": {"Zn61": 1.935, "Zn60": 1.99, "Al150": 2.002}, "bond_angles_degrees": [107.1, 117.2, 129.1], "iao_charge": -0.87, "iao_charge_in_the_clean_stack": -1.24}, {"atom": "O104", "bonds_angstrom": {"Zn49": 1.88, "Zn41": 1.885, "Zn59": 1.885}, "bond_angles_degrees": [114.3, 120.0, 123.8], "iao_charge": -1.45, "iao_charge_in_the_clean_stack": -1.44}, {"atom": "O206", "bonds_angstrom": {"Al150": 1.758, "Al151": 1.765}, "bond_angles_degrees": [145.9], "iao_charge": -0.77, "iao_charge_in_the_clean_stack": -0.96}, {"atom": "Al176", "bonds_angstrom": {"O241": 1.744, "O218": 1.749, "O240": 1.781, "O238": 1.797}, "bond_angles_degrees": [88.7, 96.7, 105.1, 105.4, 116.5, 144.7], "iao_charge": 1.25, "iao_charge_in_the_clean_stack": 1.25}, {"atom": "O207", "bonds_angstrom": {"Al170": 1.754, "Al142": 1.853, "Al175": 1.877}, "bond_angles_degrees": [94.7, 98.1, 166.0], "iao_charge": -0.91, "iao_charge_in_the_clean_stack": -0.88}], "distances_across_the_defect_angstrom": {"O83–O109": 3.63, "O83–O104": 3.67, "O83–O250": 3.84, "O250–O104": 3.85, "O109–O250": 3.9, "O109–O104": 3.92}, "new_bonds_angstrom": {"Al150–O224": 2.03}, "broken_bonds_angstrom": {"Al176–O207": 2.71}, "largest_move_of_a_host_atom_angstrom": {"within 5 Å": 0.61, "beyond": 0.29}, "hirshfeld_spins": {"O250": 0.58, "O206": 0.35}, "hyperfine_couplings_MHz": [{"atom": "O250", "isotope": "O-17", "isotropic": -63.0, "principal_values": [-261.4, 35.8, 36.5]}, {"atom": "O206", "isotope": "O-17", "isotropic": -69.8, "principal_values": [-197.0, -6.3, -6.2]}, {"atom": "Zn61", "isotope": "Zn-67", "isotropic": -18.8, "principal_values": [-20.5, -18.4, -17.4]}, {"atom": "Zn60", "isotope": "Zn-67", "isotropic": -17.1, "principal_values": [-19.1, -16.6, -15.6]}], "localised_orbitals": [{"eV": 0.45, "spin": "up", "filling": 1.0, "share_on_the_near_atoms": 0.7, "largest_shares": {"O109": 0.26, "O83": 0.19, "O104": 0.12}}, {"eV": 0.46, "spin": "down", "filling": 1.0, "share_on_the_near_atoms": 0.7, "largest_shares": {"O109": 0.25, "O83": 0.19, "O104": 0.13}}, {"eV": 0.57, "spin": "up", "filling": 1.0, "share_on_the_near_atoms": 0.74, "largest_shares": {"O83": 0.29, "O109": 0.29}}, {"eV": 0.58, "spin": "down", "filling": 1.0, "share_on_the_near_atoms": 0.75, "largest_shares": {"O83": 0.29, "O109": 0.29}}, {"eV": 2.93, "spin": "down", "filling": 0.0, "share_on_the_near_atoms": 0.6, "largest_shares": {"O250": 0.53, "O206": 0.33}}], "included_correction_for_periodic_images_eV": 0.11}], "passivated_in_HSE06": [{"charge": "+2", "net_spin_moment_mu_B": 0, "atoms": [{"atom": "H254", "bonds_angstrom": {"O83": 0.972}, "iao_charge": 0.37}, {"atom": "H255", "bonds_angstrom": {"O109": 0.965}, "iao_charge": 0.38}, {"atom": "O83", "bonds_angstrom": {"H254": 0.972, "Zn47": 2.036, "Zn42": 2.066, "Zn39": 2.067}, "bond_angles_degrees": [103.0, 104.2, 106.9, 108.5, 110.9, 123.0], "iao_charge": -1.14, "iao_charge_in_the_clean_stack": -1.44}, {"atom": "O109", "bonds_angstrom": {"H255": 0.965, "Zn45": 2.024, "Zn50": 2.026, "Zn63": 2.12}, "bond_angles_degrees": [95.3, 107.9, 108.5, 111.3, 113.4, 119.0], "iao_charge": -1.12, "iao_charge_in_the_clean_stack": -1.44}, {"atom": "O250", "bonds_angstrom": {"O206": 1.481, "Zn61": 1.991, "Zn60": 2.08}, "bond_angles_degrees": [106.9, 107.6, 113.4], "iao_charge": -0.67, "iao_charge_in_the_clean_stack": -1.24}, {"atom": "O104", "bonds_angstrom": {"Zn49": 1.929, "Zn59": 1.934, "Zn41": 1.941}, "bond_angles_degrees": [106.1, 109.4, 113.1], "iao_charge": -1.41, "iao_charge_in_the_clean_stack": -1.44}, {"atom": "Al140", "bonds_angstrom": {"O243": 1.738, "O234": 1.743, "O220": 1.757, "O123": 1.758}, "bond_angles_degrees": [90.5, 101.8, 111.5, 111.8, 113.2, 122.5], "iao_charge": 1.36, "iao_charge_in_the_clean_stack": 1.33}, {"atom": "O215", "bonds_angstrom": {"Al167": 1.765, "Al148": 1.798, "Al178": 1.958}, "bond_angles_degrees": [91.1, 94.7, 147.0], "iao_charge": -0.91, "iao_charge_in_the_clean_stack": -0.91}], "distances_across_the_defect_angstrom": {"O83–O104": 3.05, "O109–O104": 3.35, "O83–O109": 3.44, "O250–O104": 3.78, "O83–O250": 4.05, "O109–O250": 4.09}, "new_bonds_angstrom": {"O83–H254": 0.97, "O109–H255": 0.97, "Al132–O230": 2.14, "Al133–O222": 2.19, "Al150–O224": 1.82, "Al151–O194": 1.98, "Al178–O215": 1.96, "O206–O250": 1.48}, "broken_bonds_angstrom": {"Al140–O215": 3.05, "Al176–O207": 2.6}, "largest_move_of_a_host_atom_angstrom": {"within 5 Å": 0.96, "beyond": 0.61}, "included_correction_for_periodic_images_eV": 0.28}, {"charge": "+1", "net_spin_moment_mu_B": 1, "atoms": [{"atom": "H254", "bonds_angstrom": {"O83": 0.973}, "iao_charge": 0.37}, {"atom": "H255", "bonds_angstrom": {"O109": 0.966}, "iao_charge": 0.38}, {"atom": "O83", "bonds_angstrom": {"H254": 0.973, "Zn47": 2.042, "Zn39": 2.054, "Zn42": 2.065}, "bond_angles_degrees": [101.8, 104.9, 107.3, 109.0, 111.9, 121.8], "iao_charge": -1.14, "iao_charge_in_the_clean_stack": -1.44}, {"atom": "O109", "bonds_angstrom": {"H255": 0.966, "Zn45": 2.012, "Zn50": 2.025, "Zn63": 2.121}, "bond_angles_degrees": [95.6, 106.1, 110.0, 111.7, 114.1, 117.9], "iao_charge": -1.12, "iao_charge_in_the_clean_stack": -1.44}, {"atom": "O250", "bonds_angstrom": {"Zn61": 1.931, "Zn60": 1.965, "Al150": 1.998}, "bond_angles_degrees": [107.7, 114.0, 129.3], "iao_charge": -0.93, "iao_charge_in_the_clean_stack": -1.24}, {"atom": "O104", "bonds_angstrom": {"Zn41": 1.928, "Zn49": 1.929, "Zn59": 1.936}, "bond_angles_degrees": [107.7, 108.3, 112.9], "iao_charge": -1.41, "iao_charge_in_the_clean_stack": -1.44}, {"atom": "O206", "bonds_angstrom": {"Al150": 1.767, "Al151": 1.778}, "bond_angles_degrees": [143.9], "iao_charge": -0.72, "iao_charge_in_the_clean_stack": -0.96}], "distances_across_the_defect_angstrom": {"O83–O104": 3.03, "O109–O104": 3.29, "O83–O109": 3.39, "O250–O104": 3.5, "O83–O250": 3.72, "O109–O250": 3.73}, "new_bonds_angstrom": {"O83–H254": 0.97, "O109–H255": 0.97, "Al150–O224": 2.0}, "largest_move_of_a_host_atom_angstrom": {"within 5 Å": 0.59, "beyond": 0.2}, "hirshfeld_spins": {"O250": 0.51, "O206": 0.42}, "hyperfine_couplings_MHz": [{"atom": "O250", "isotope": "O-17", "isotropic": -63.8, "principal_values": [-238.8, 23.3, 23.9]}, {"atom": "O206", "isotope": "O-17", "isotropic": -71.6, "principal_values": [-222.0, 3.6, 3.6]}, {"atom": "Al151", "isotope": "Al-27", "isotropic": -17.1, "principal_values": [-19.3, -18.8, -13.1]}, {"atom": "Zn61", "isotope": "Zn-67", "isotropic": -16.7, "principal_values": [-18.1, -16.4, -15.6]}], "localised_orbitals": [{"eV": 2.23, "spin": "down", "filling": 0.0, "share_on_the_near_atoms": 0.49, "largest_shares": {"O250": 0.45, "O206": 0.39}}], "included_correction_for_periodic_images_eV": 0.08}, {"charge": "0", "net_spin_moment_mu_B": 0, "atoms": [{"atom": "H254", "bonds_angstrom": {"O250": 0.982}, "iao_charge": 0.35}, {"atom": "H255", "bonds_angstrom": {"O109": 0.968}, "iao_charge": 0.39}, {"atom": "O83", "bonds_angstrom": {"Zn39": 1.926, "Zn47": 1.932, "Zn42": 1.936}, "bond_angles_degrees": [109.4, 110.0, 110.1], "iao_charge": -1.4, "iao_charge_in_the_clean_stack": -1.44}, {"atom": "O109", "bonds_angstrom": {"H255": 0.968, "Zn45": 2.018, "Zn50": 2.046, "Zn63": 2.061}, "bond_angles_degrees": [103.8, 106.7, 107.5, 108.9, 113.1, 116.0], "iao_charge": -1.13, "iao_charge_in_the_clean_stack": -1.44}, {"atom": "O250", "bonds_angstrom": {"H254": 0.982, "Zn61": 1.928, "Zn60": 1.943}, "bond_angles_degrees": [107.8, 109.8, 110.1], "iao_charge": -1.1, "iao_charge_in_the_clean_stack": -1.24}, {"atom": "O104", "bonds_angstrom": {"Zn49": 1.887, "Zn59": 1.897, "Zn41": 1.899}, "bond_angles_degrees": [113.6, 119.1, 120.7], "iao_charge": -1.44, "iao_charge_in_the_clean_stack": -1.44}, {"atom": "Al150", "bonds_angstrom": {"O206": 1.725, "O241": 1.755, "O128": 1.779, "O224": 1.867}, "bond_angles_degrees": [97.5, 100.9, 105.2, 111.0, 119.1, 120.5], "iao_charge": 1.29, "iao_charge_in_the_clean_stack": 1.22}, {"atom": "Al176", "bonds_angstrom": {"O241": 1.74, "O218": 1.744, "O240": 1.767, "O238": 1.802}, "bond_angles_degrees": [90.4, 97.4, 104.3, 105.7, 117.7, 142.3], "iao_charge": 1.23, "iao_charge_in_the_clean_stack": 1.25}], "distances_across_the_defect_angstrom": {"O83–O250": 2.76, "O109–O250": 3.25, "O83–O109": 3.3, "O250–O104": 3.43, "O83–O104": 3.49, "O109–O104": 3.55}, "new_bonds_angstrom": {"O109–H255": 0.97, "Al150–O224": 1.87, "O250–H254": 0.98}, "broken_bonds_angstrom": {"Al150–O250": 3.09, "Al176–O207": 2.74}, "largest_move_of_a_host_atom_angstrom": {"within 5 Å": 0.84, "beyond": 0.31}, "included_correction_for_periodic_images_eV": -0.01, "near_atoms_angstrom": {"H255": [-1.01, -0.02, -0.01], "H254": [1.01, -0.34, 0.13], "O250": [1.12, -0.46, 1.1], "O83": [0.97, -0.35, -1.66], "O109": [-1.92, -0.36, -0.05], "O104": [0.04, 2.6, -0.03], "Zn60": [0.96, -2.34, 1.55], "Zn42": [0.94, -2.28, -1.66], "Zn50": [-1.78, -2.4, -0.03], "O100": [0.04, -3.03, -0.06], "O128": [-1.24, -0.56, 2.77], "Zn39": [0.04, 0.33, -3.2], "Zn63": [-2.74, 0.23, 1.74], "Zn47": [2.8, 0.29, -1.68], "Zn61": [2.87, 0.19, 1.58], "Zn45": [-2.81, 0.36, -1.71], "Zn59": [0.95, 2.78, 1.63], "Zn49": [-1.8, 2.97, -0.12], "Zn41": [0.96, 2.9, -1.67], "O241": [-0.32, 2.08, 2.99], "Al150": [-0.18, 0.5, 3.73], "O238": [-2.71, 2.21, 1.53], "O110": [3.82, -0.35, -0.11], "O206": [1.47, 0.09, 4.0], "Al176": [-1.85, 2.92, 2.95], "O224": [-1.32, 0.7, 5.2], "O240": [-1.45, 4.64, 2.88], "O218": [-3.26, 3.27, 3.91]}}], "hydrogen's_vibrations_in_r²SCAN": {"charge": "0", "stretches_with_only_that_bond's_atoms_moving_per_cm": [{"bond": "O109–H255", "length_angstrom": 0.974, "with_H": {"harmonic": 3626, "anharmonic_fundamental": 3438}, "with_D": {"harmonic": 2640, "anharmonic_fundamental": 2540}}], "harmonic_modes_of_its_H_with_all_other_atoms_held_per_cm": [780, 813, 915, 1115, 3159, 3522], "their_zero_point_energy_eV": {"H": 0.639, "D": 0.452}}, "higher_forms_with_the_passivant": {"charge +2": {"r²SCAN": [{"eV_higher": 0.62, "net_spin_moment_mu_B": 0, "new_bonds_angstrom": {"O83–O250": 1.52, "O104–H255": 0.97, "O109–H254": 0.97, "Al150–O224": 1.85}, "broken_bonds_angstrom": {"Zn39–O83": 3.09, "Al150–O250": 3.38, "Al176–O207": 2.63}}]}, "charge 0": {"r²SCAN": [{"eV_higher": 0.04, "net_spin_moment_mu_B": 0, "new_bonds_angstrom": {"O83–H254": 0.98, "Al150–O224": 1.84, "O250–H255": 0.97}, "broken_bonds_angstrom": {"Al150–O250": 3.23, "Al176–O207": 2.8}}, {"eV_higher": 0.25, "net_spin_moment_mu_B": 0, "new_bonds_angstrom": {"O83–H254": 0.98, "O109–H255": 0.97}}, {"eV_higher": 0.34, "net_spin_moment_mu_B": 0, "new_bonds_angstrom": {"O104–H255": 0.98, "O109–H254": 0.97}}, {"eV_higher": 0.48, "net_spin_moment_mu_B": 0, "new_bonds_angstrom": {"O104–H255": 0.98, "O250–H254": 0.98}}, {"eV_higher": 0.6, "net_spin_moment_mu_B": 0, "new_bonds_angstrom": {"O104–H254": 0.98, "Al136–O188": 2.27, "O224–H255": 0.97}, "broken_bonds_angstrom": {"Al176–O207": 2.71}}]}}, "charges_tried_and_not_held_with_the_passivant": {"r²SCAN": {"+3": "a hole lay in the stack's own filled states, wholly or in part"}}, "run_times": ["r²SCAN relaxation in our DFT code, 25 runs (253 to 254 atoms): 65 to 318 s each on 16 vCPUs (AMD EPYC, AMD EPYC 9755, Intel Xeon).", "search of the defect's forms with the learned potential PET-MAD, 6 runs (252 to 254 atoms): 178 to 346 s each on 16 vCPUs (AMD EPYC, Intel Xeon).", "r²SCAN single point with a search for lower states in our DFT code, 4 runs (253 to 254 atoms): 106 to 646 s each on 16 vCPUs (AMD EPYC, Intel Xeon).", "r²SCAN rough single points on the proposed forms in our DFT code, 21 runs (252 to 254 atoms): 31 to 207 s each on 16 vCPUs (AMD EPYC, AMD EPYC 9755, AMD EPYC 9R45, Intel Xeon, Intel Xeon 6975P-C).", "r²SCAN relaxation in our DFT code, 90 runs (252 to 254 atoms): 10 to 28 s each on one H100.", "relaxations with a learned potential, and not DFT, 19 runs (252 to 254 atoms): 7 to 27 s each on one shared H100.", "r²SCAN single point with a search for lower states in our DFT code, 9 runs (252 to 254 atoms): 11 to 33 s each on one H100.", "HSE06 relaxation in our DFT code, 6 runs (253 to 254 atoms): 237 to 936 s each on 16 vCPUs (AMD EPYC, Intel Xeon, Intel Xeon 6975P-C).", "HSE06 single point with a search for lower states in our DFT code (253 atoms): 45 s on one H200.", "HSE06 relaxation in our DFT code, 12 runs (252 to 254 atoms): 14 to 68 s each on one H100.", "HSE06 single point with a search for lower states in our DFT code, 8 runs (252 to 254 atoms): 32 to 95 s each on one H100.", "HISS single point with a search for lower states in our DFT code, 8 runs (252 to 254 atoms): 47 to 111 s each on one H100.", "HISS single point with a search for lower states in our DFT code (253 atoms): 56 s on one H200.", "TASK single point with a search for lower states in our DFT code, 8 runs (252 to 254 atoms): 11 to 26 s each on one H100.", "TASK single point with a search for lower states in our DFT code (253 atoms): 144 s on 16 vCPUs (AMD EPYC).", "r²SCAN displacements of hydrogen in our DFT code (254 atoms): 787 s on 16 vCPUs (AMD EPYC 9755).", "HSE06 single point with a search for lower states in our DFT code, 3 runs (254 atoms): 649 to 1,034 s each on 32 vCPUs (AMD EPYC, AMD EPYC 9755)."]}